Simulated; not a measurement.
{"formula": "Fe3AgN", "space_group": "Pm-3m", "property": "orbital make-up of the electronic states", "method": {"name": "r²SCAN, with Löwdin's projections of the states", "program": "our DFT code", "known_error": "In our tests on 61 crystals, our DFT code and VASP agreed within 0.05 eV on a centre and 1 point on a share nine times in ten, but another choice of orbitals often changes a share by 10 to 60% of itself, and typically moves a centre by 0.1 eV, or by 0.3 for an early metal's d and 0.7 for a metal's p."}, "notes": ["Our DFT code projects the states on free atoms' orbitals, made orthogonal by Löwdin's method, and our own script averages over energy, so counts and shares are approximate.", "A shell's centre is the mean energy of the middle 80% of its filled states, over all its element's atoms, and its marks are the means around their 10% and 90% points. Its count includes its share of the bonds, so a formally empty shell has one too.", "What a shell has below the lowest energy that is counted, as in the 2s bands of N, O and F, is left out, so its count can be short.", "Energies are from the Fermi level, and states are counted down to −12 eV. A shell may have gaps between its marks, so its centre is a mean and needn't be a level. Weight in a distant band can pull a mark far out, and the centre too.", "Densities of states are of both spins, and are converged to about 5%, except beside narrow peaks and in dips. Those at the Fermi level are averaged over about 0.1 eV, so beside a steep edge they take in its tail.", "The rest of the states lies in shells that aren't named, such as most elements' outer s, or in no orbital, as between the atoms. Most metals' empty p shells aren't projected on, so their neighbours' counts and shares take in part of that weight.", "The remaining notes are on the crystal's structure and ground state.", "r²SCAN can give a metal moments that are too large, or that the real one lacks, and can choose the wrong order."], "values": {"filled_shells": {"Fe 3d": {"electrons_per_atom": 6.6, "centre_eV": -2.97, "lower_mark_eV": -5.9, "upper_mark_eV": -0.8}, "Ag 4d": {"electrons_per_atom": 9.8, "centre_eV": -5.51, "lower_mark_eV": -6.3, "upper_mark_eV": -3.7}, "N 2p": {"electrons_per_atom": 4.4, "centre_eV": -6.55, "lower_mark_eV": -8.3, "upper_mark_eV": -2.7}}, "states_at_the_fermi_level_per_eV_per_atom": 0.51, "mean_states_per_eV_per_atom_in_ranges_from_the_fermi_level": {"−1.5 to 0 eV": 0.72, "−0.3 to 0 eV": 0.46, "0 to 0.3 eV": 0.75, "0 to 1.5 eV": 0.75}, "shares_at_the_fermi_level_percent": {"Fe 3d": 87, "Ag 4d": 2, "N 2p": 2, "the rest": 8}, "states_at_the_fermi_level_per_eV_per_atom_of_its_element": {"Fe 3d": 0.74, "Ag 4d": 0.055, "N 2p": 0.054}}, "structure": {"cell": {"a": 3.879}, "sites": [["Fe", "3c", 0, 0.5, 0.5], ["Ag", "1a", 0, 0, 0], ["N", "1b", 0.5, 0.5, 0.5]], "relaxed_in": "r²SCAN", "starting_structure": "a calculated one from the Alexandria database"}, "ground_state": {"method": "r²SCAN", "program": "our DFT code", "energy_above_hull_meV_per_atom": 117, "magnetic_order": "ferromagnetic"}, "notes_on_the_results": {"notes": ["Within 1.5 eV of the Fermi level the density of states, per eV and atom and averaged over about 0.1 eV, is highest (1.90) at the upper end of that range. Within 1.5 eV of the Fermi level it is lowest (0.37) at +0.95 eV."]}, "run_times": {"this_property": ["Our DFT code, r²SCAN single point with density of states (5 atoms, 9×9×9 k-mesh, 17×17×17 k-mesh for the density of states, spin-polarised): 30 s on 4 vCPUs (Intel Xeon)."]}}